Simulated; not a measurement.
{"formula": "Mg(VO)2(PO4)2", "space_group": "C2", "property": "magnetic ordering temperature, exchange couplings and magnons", "method": {"name": "r²SCAN+U (U = 1 eV on V) fit to collinear orders' energies, with a classical Monte Carlo", "program": "The DFT code and UppASD 6.0.2", "known_error": "On oxides and fluorides with a U it was mostly too low, and came within a quarter of the measured ordering temperature for 7 of 9 in our first test but only 1 of 11 in a second, where it gave 0.1 to 2 times the measured one, and it was far too high for a ferromagnetic iodide."}, "notes": ["These values belong to the calculated collinear order, which may well not be the real one, and another order would have others.", "The couplings are from the energies of collinear orders, with the relaxed crystal held. 22 runs were made, in cells of up to 30 atoms. The k-meshes have 24 to 48 points.", "The model leaves out anisotropy, which can hold a collinear order against a small gain.", "The Curie–Weiss temperature is much rougher than an ordering temperature, and can have the wrong sign where couplings compete.", "A coupling's neighbours are the number of such pairs that an atom of its first site has, on average.", "With the same couplings, quantum spins S would have mean-field and Curie–Weiss temperatures (S + 1)/S times as large as these classical ones.", "With a U the couplings and magnons may still be too strong. Classical spins order too low, which can hide that in the temperature.", "The remaining notes are on the crystal's structure and ground state.", "r²SCAN+U can choose the wrong magnetic order, or give one to a crystal that really has none.", "A U can give moments to a compound with one d electron that really has none, as it does the metal SrVO₃, and VO₂, whose ions really pair."], "caution": "Some of these results are doubtful; see the notes after them.", "values": {"curie_temperature_K": null, "mean_field_temperature_K": null, "curie_weiss_temperature_K": 2.5, "model_keeps_the_order": false, "magnon_bandwidth_meV": null, "mean_spins_with_what_they_induce_μB": {"V": 1.0}, "chief_couplings": [{"pair": "V–V", "distance_Å": 4.42, "neighbours": 2, "J_meV": 0.46}, {"pair": "V–V", "distance_Å": 4.6, "neighbours": 2, "J_meV": 0.24}, {"pair": "V–V", "distance_Å": 4.83, "neighbours": 1, "J_meV": 0.0}, {"pair": "V–V", "distance_Å": 5.16, "neighbours": 1, "J_meV": 0.0}, {"pair": "V–V", "distance_Å": 5.66, "neighbours": 2, "J_meV": 0.02}, {"pair": "V–V", "distance_Å": 5.66, "neighbours": 2, "J_meV": 0.01}, {"pair": "V–V", "distance_Å": 6.14, "neighbours": 1, "J_meV": 0.0}, {"pair": "V–V", "distance_Å": 6.24, "neighbours": 2, "J_meV": -0.23}, {"pair": "V–V", "distance_Å": 6.3, "neighbours": 2, "J_meV": -0.18}, {"pair": "V–V", "distance_Å": 6.66, "neighbours": 1, "J_meV": 0.03}, {"pair": "V–V", "distance_Å": 8.17, "neighbours": 4, "J_meV": 0.0}, {"pair": "V–V", "distance_Å": 8.86, "neighbours": 2, "J_meV": 0.0}]}, "structure": {"cell": {"a": 9.454, "b": 6.238, "c": 6.298, "beta": 94.77}, "sites": [["Mg", "2a", 0, 0, 0], ["V", "4c", 0.2053, 0.7118, 0.7548], ["P", "4c", 0.2445, 0.224, 0.7465], ["O", "4c", 0.1266, 0.1958, 0.1913], ["O", "4c", 0.1438, 0.7368, 0.0571], ["O", "4c", 0.1455, 0.4172, 0.7476], ["O", "4c", 0.15, 0.0219, 0.7655], ["O", "4c", 0.1704, 0.7151, 0.4477]], "relaxed_in": "r²SCAN+U (U = 1 eV on V)", "starting_structure": "a calculated one from the Materials Project"}, "ground_state": {"method": "r²SCAN+U", "program": "dft", "energy_above_hull_meV_per_atom": 60, "magnetic_order": "ferromagnetic", "kind_of_order_is_decided_in_this_method": false}, "notes_on_the_results": {"notes": ["They are fitted to E = −Σ J e·e over pairs of unit vectors, so a positive J favours parallel spins. There are 13 couplings, out to 8.9 Å, which take in those of longer bonds. The fit has no separate term for 6 bonds within that reach, the shortest at 7.89 Å, so their couplings are either missing or taken in by others. The fit misses the energies by 0.00 meV per spin, where those energies span 1.6 meV per spin. One of the orders lies 0.10 meV per spin below the calculated order.", "All of one atom's couplings add up to: V +0.66 meV.", "Cooled in UppASD, the model ends in a spiral or canted state, 0.11 meV per spin below this order. That gain is 25.8% of the cooled state's energy. In that state the V–V pairs at 6.24 Å that are parallel in this order have a mean cosine of −0.85, and the V–V pairs at 6.30 Å that are parallel in this order have a mean cosine of −0.98.", "In a classical Monte Carlo (UppASD) the cooled state orders at 1.0 K, against 3.4 K in mean field. Since that state isn't the collinear order that was calculated, neither of its temperatures is given as a value. In one direction the order has next to no stiffness, so the Monte Carlo's figure depends much on the shape of the sample that was simulated, and isn't given as a value.", "The remaining notes are on the crystal's structure and ground state.", "The crystal lies 60 meV per atom above another structure of this formula, one built by analogy with a form of NiV₂P₂O₁₀, in space group P2_1/c.", "The magnetic order is undecided, since the lowest states are too close to rank with confidence.", "The gap depends on the order: in r²SCAN+U and on the same k-points, another state, with opposed spins and no net moment, has a gap that is 0.07 eV wider."]}, "run_times": {"this_property": ["r²SCAN+U single point, 2 runs (15 atoms, 48 k-points, spin-polarised): 18 to 22 s each on 4 vCPUs.", "r²SCAN+U single point, 20 runs (30 atoms, spin-polarised): from 6 s (24 k-points) to 32 s (30 k-points) on 16 vCPUs, summing to 4.8 min.", "UppASD, classical Heisenberg Monte Carlo temperature scan with the model's ground state (2 spins and 22 couplings per cell, supercells of some thousands of spins): 44 s on 16 vCPUs (AMD EPYC).", "Together these used 92 vCPU-minutes."]}}